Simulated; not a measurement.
{"formula": "KPbInF6", "space_group": "Imma", "property": "band gap", "method": {"name": "HSE06, without phonons or spin–orbit coupling, but for the values that name the coupling", "program": "dft", "known_error": "In our tests on ten halides of Tl or Pb, HSE06 without spin–orbit coupling missed the measured gap by 0.3 eV on average, either way."}, "notes": ["The change that spin–orbit coupling makes to the gap is from HSE06 made self-consistent with it.", "In our tests on five halides of Tl or Pb, HSE06's gap with the coupling was 0.4 to 1.0 eV narrower than the measured one.", "Coordinates of k are in the reciprocal axes of the conventional cell."], "structure": {"cell": {"a": 7.74, "b": 7.792, "c": 10.723}, "sites": [["K", "4e", 0, 0.25, 0.6541], ["Pb", "4c", 0.25, 0.25, 0.25], ["In", "4a", 0, 0, 0], ["F", "4e", 0, 0.25, 0.0768], ["F", "4e", 0, 0.25, 0.3822], ["F", "16j", 0.1854, 0.0401, 0.8667]], "relaxed_in": "r²SCAN", "starting_structure": "a calculated one from the Alexandria database"}, "values": {"band_gap_eV": 5.11, "gap_type": "indirect", "valence_top_at": "zone-boundary point k = (0, 0.5, 0.5)", "conduction_bottom_at": "zone-boundary point k = (0, 0, 1)", "least_direct_gap_eV": 5.14, "least_direct_gap_at": "zone-boundary point k = (0, 0, 1)", "band_gap_with_spin_orbit_eV": 4.88, "least_direct_gap_with_spin_orbit_eV": 4.91}, "ground_state": {"method": "r²SCAN", "program": "dft", "energy_above_hull_meV_per_atom": 77, "band_gap_eV": 4.16, "band_gap_with_spin_orbit_eV": 3.95, "magnetic_order": "none"}, "run_times": {"this_property": ["HSE06 single point with band energies, 2 runs (18 atoms, 16 k-points): 19 s (bands at 3 k-points) and 26 s (bands at 2 k-points) on 16 vCPUs (Intel Xeon).", "HSE06+SOC single point with band energies (18 atoms, 16 k-points, bands at 2 k-points): 77 s on 32 vCPUs (Intel Xeon).", "Together these used 53 vCPU-minutes."]}}